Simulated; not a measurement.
{"formula": "ScIBr2", "space_group": "C2/m", "property": "relaxed structure and formation energy", "method": {"name": "r²SCAN+rVV10", "program": "dft", "known_error": "On layered crystals in our tests, it missed measured formation enthalpies by 0.08 eV per atom and volumes by 1.9% on average. Its competing phases and elements may have used any of our builds. Put on one zero, their energies agreed within 0.13 meV per atom in nine of ten, but about one magnetic run in fifty ended in another state."}, "notes": ["A learned potential took the relaxation's first steps, and DFT finished it. No distortion of lower symmetry was looked for, except any that an order of spins or orbitals brings, so the crystal may be unstable against one.", "The values with spin–orbit coupling rest on a further run, with no atom moved. All the others leave it out.", "The hull is built from a list of measured and predicted phases of these elements, in the same method. Most of those were relaxed by a learned potential and then loosely by DFT, which in a few left the potential's cell as it was.", "In our tests the cohesive energies of 22 transition metals missed by 0.4 eV per atom on average, and a compound carries its elements' errors in proportion.", "Our list of phases has no other structure of this formula, so none was compared.", "The gap of a halide in r²SCAN+rVV10 is typically 25 to 35% too narrow, by our tests.", "With spin–orbit coupling a gap in r²SCAN+rVV10 is usually too narrow, so it needn't be nearer the real one than the gap without."], "structure": {"cell": {"a": 6.696, "b": 12.174, "c": 6.735, "beta": 105.77}, "sites": [["Sc", "4g", 0, 0.1702, 0], ["I", "4i", 0.2294, 0, 0.2605], ["Br", "8j", 0.2412, 0.3197, 0.2346]], "relaxed_in": "r²SCAN+rVV10", "before_relaxation": {"source": "a calculated one, made by putting other elements into a structure from the Materials Project or the Crystallography Open Database and relaxing it with the learned potential PET-OMat", "space_group": "C2/m", "cell": {"a": 6.814, "b": 12.538, "c": 7.459, "beta": 106.96}, "sites": [["Sc", "4g", 0, 0.17, 0], ["I", "4i", 0.2238, 0, 0.2377], ["Br", "8j", 0.249, 0.3145, 0.2149]]}}, "values": {"formation_energy_eV_per_atom": -1.777, "energy_above_hull_meV_per_atom": 5, "cohesive_energy_eV_per_atom": 3.93, "band_gap_eV": 2.72, "gap_is_direct": false, "least_direct_gap_eV": 2.92, "density_g_per_cm3": 4.17, "volume_Å3_per_atom": 33.02, "magnetic_order": "none", "formation_energy_with_spin_orbit_eV_per_atom": -1.768, "band_gap_with_spin_orbit_eV": 2.48, "least_direct_gap_with_spin_orbit_eV": 2.77, "dimensions_of_bonding": 2, "is_polar": false, "nearest_neighbours_Å": {"Sc–Br": 2.65, "Sc–I": 2.88}, "neighbours": {"Sc": "4 Br at 2.65 Å and 2 I at 2.88 Å [ScBr₄I₂ octahedron, angles 86 to 94°]", "I": "2 Sc at 2.88 Å (92° apart)", "Br": "2 Sc at 2.65 Å (94° apart)"}, "shortest_distances_of_other_pairs_Å": {"Sc–Sc": 3.87}, "lowest_mixture_of_other_formulas": [{"formula": "ScBr3", "space_group": "R-3", "share_of_atoms": 0.667, "formation_energy_eV_per_atom": -1.954, "structure_is_by_analogy": true}, {"formula": "ScI3", "space_group": "R-3", "share_of_atoms": 0.333, "formation_energy_eV_per_atom": -1.437, "structure_is_by_analogy": true}], "energy_above_that_mixture_meV_per_atom": 5}, "notes_on_the_results": {"notes": ["Through its 2 I and 4 Br, Sc shares edges with 3 Sc.", "The strongest bonds, judged by their lengths, form layers, and the shortest contact between those is Br–Br at 3.93 Å.", "The formation energy is relative to hcp Sc (ferromagnetic in r²SCAN+rVV10, unlike the real metal; the moments lower that metal by about 40 meV per Sc atom), solid I₂ and solid Br₂.", "No moments survive from a start with parallel spins.", "The band gap is indirect, from Γ to the zone-boundary point k = (0, 1, 0). The least direct gap lies at the zone-boundary point k = (0.5, 0.5, −0.5). Here k is in the reciprocal axes of the conventional cell."]}, "run_times": {"relaxation_and_ground_state": ["r²SCAN+rVV10 single point, 2 runs (8 atoms): 5 s (3×3×3 k-mesh) and 10 s (36 k-points, spin-polarised) on 4 vCPUs (AMD EPYC).", "r²SCAN+rVV10 relaxation (8 atoms, 36 k-points, 7 steps): 15 s on 4 vCPUs (AMD EPYC).", "r²SCAN+rVV10 relaxation (8 atoms, 160 k-points, 4 steps): 11 s on 16 vCPUs (AMD EPYC).", "r²SCAN+rVV10 single point with band energies (8 atoms, 36 k-points, bands at 64 k-points): 4 s on 16 vCPUs (AMD EPYC).", "r²SCAN+rVV10 single point with band energies (8 atoms, 36 k-points, bands at 17 k-points): 8 s on 4 vCPUs (AMD EPYC).", "r²SCAN+rVV10+SOC single point with band energies, 2 runs (8 atoms, 3×3×3 k-mesh): 5 s (with a search for the band edges over many further k-points) and 7 s (bands at 11 k-points) on 16 vCPUs (AMD EPYC).", "Together these used 9.7 vCPU-minutes."]}}